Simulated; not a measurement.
{"formula": "K3IF8", "space_group": "I4/mmm", "property": "Bader charges", "method": {"name": "r²SCAN, with Bader's analysis of the density", "program": "our DFT code", "known_error": "In our tests on over 100 crystals, our DFT code's and VASP's mean charges of an element differed by 0.01 e in the median, and by about 0.3 e at most, in perchlorates, where our DFT code's match a calculation with all the electrons."}, "notes": ["A Bader charge is not an oxidation state: in a salt it's usually smaller, and in an alloy it also counts how the atoms share the space.", "Our own script averages the atoms' charges, and gives any maximum of the density on a bond between two like atoms of a non-metal or metalloid to those atoms.", "The values leave out spin–orbit coupling.", "The remaining notes are on the crystal's structure and ground state.", "The gap of a halide in r²SCAN is typically 25 to 35% too narrow, by our tests.", "With spin–orbit coupling a gap in r²SCAN is usually too narrow, so it needn't be nearer the real one than the gap without."], "values": {"mean_charges_e": {"K": 0.9, "I": 3.01, "F": -0.72}, "mean_basin_volumes_Å3": {"K": 18.9, "I": 11.8, "F": 15.2}}, "structure": {"cell": {"a": 5.874, "c": 11.545}, "sites": [["K", "2a", 0, 0, 0], ["K", "4d", 0, 0.5, 0.25], ["I", "2b", 0, 0, 0.5], ["F", "16m", 0.2091, 0.2091, 0.3935]], "relaxed_in": "r²SCAN", "starting_structure": "a calculated one from the Open Quantum Materials Database"}, "ground_state": {"method": "r²SCAN", "program": "our DFT code", "energy_above_hull_meV_per_atom": 20, "magnetic_order": "none"}, "notes_on_the_results": {"notes": ["The basins leave out 5% of the cell, where the density is under 0.001 electrons per bohr³.", "The remaining notes are on the crystal's structure and ground state.", "Another structure of this formula, one built by analogy with a form of K₃ReF₈, in space group P6_3mc, lies 18 meV per atom below the crystal."]}, "run_times": {"this_property": ["Our DFT code, r²SCAN single point with Bader charges (12 atoms, 200 k-points): 16 s on 4 vCPUs (AMD EPYC)."]}}